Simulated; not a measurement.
{"formula": "Ti3NbCo", "space_group": "C2/m", "property": "magnetic ground state among collinear orders", "method": {"name": "r²SCAN", "program": "dft", "known_error": "On metals of V to Ni other than oxides and halides in our tests, it told rightly whether a magnet has a net moment or is an antiferromagnet in 82 of 96, made strong magnets' net moments 14% too large on average, and gave moments to 13 of 22 that have no magnetic order. Its competing phases and elements may have used any of our builds. Put on one zero, their energies agreed within 0.13 meV per atom in nine of ten, but about one magnetic run in fifty ended in another state."}, "notes": ["The moments are spins alone, and a site's is that within a sphere whose radius is about 0.4 of its atom's shortest bond.", "A label such as Ti1 counts that element's sites, in the structure's order.", "The polarisation is averaged over about 0.1 eV.", "Moments that are too large can reverse the polarisation's sign, as they do in iron.", "r²SCAN puts the magnetic metals Cr, Fe and Co too low in energy beside many of their compounds, so one that has been made can seem unstable, most of all where that element is among its competing phases.", "In our tests r²SCAN made most magnetic metals' net moments too large, a few by over half. A weak moment can be several times too large, and even a large one may not be real."], "caution": "Some of these results are doubtful; see the notes after them.", "values": {"magnetic_order": "ferromagnetic", "kind_of_order_is_decided_in_this_method": true, "net_moment_μB_per_formula_unit": 0.53, "magnetisation_T": 0.078, "site_moments_μB": {"Ti1": -0.14, "Ti2": -0.07, "Ti3": -0.16, "Nb": -0.03, "Co": 1.3}, "spin_polarisation_at_fermi_level_percent": 8, "list_of_orders": [{"order": "parallel spins", "energy_meV_per_magnetic_atom": 0}, {"order": "spins opposed in none of the Co–Co pairs at 3.02 Å, none at 3.04 Å, all at 5.27 Å and none at 6.76 Å", "energy_meV_per_magnetic_atom": 9.0}, {"order": "spins opposed in none of the Co–Co pairs at 3.02 Å, none at 3.04 Å, none at 5.27 Å and 1/4 at 6.76 Å", "energy_meV_per_magnetic_atom": 9.9}, {"order": "spins opposed in none of the Co–Co pairs at 3.02 Å, none at 3.04 Å, none at 5.27 Å and half at 6.76 Å", "energy_meV_per_magnetic_atom": 20}, {"order": "spins opposed in all of the Co–Co pairs at 3.02 Å, none at 3.04 Å, half at 5.27 Å and none at 6.76 Å", "energy_meV_per_magnetic_atom": 62}]}, "structure": {"cell": {"a": 15.87, "b": 3.021, "c": 6.758, "beta": 103.17}, "sites": [["Ti", "4i", 0.0018, 0, 0.2209], ["Ti", "4i", 0.1878, 0, 0.878], ["Ti", "4i", 0.2002, 0, 0.327], ["Nb", "4i", 0.3995, 0, 0.4521], ["Co", "4i", 0.4017, 0, 0.9433]], "relaxed_in": "r²SCAN", "starting_structure": "a calculated one from the Alexandria database"}, "ground_state": {"method": "r²SCAN", "program": "dft", "energy_above_hull_meV_per_atom": 65}, "notes_on_the_results": {"notes": ["By their coarse meshes of k-points, the list's energies can be several meV off.", "This is the lowest state found from 14 collinear starts. The list's distances and energies, per Co, are from rougher runs with fewer k-points, on the structure relaxed from parallel spins. With the two compared states relaxed and with the full k-points, the best other state lies 6.7 meV per Co higher. The list leaves out further states, from +26 up."]}}